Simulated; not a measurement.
{"formula": "Sc3RhPdGa3Ge", "space_group": "P-6", "property": "optical response and colour of a metal", "method": {"name": "r²SCAN", "program": "dft", "known_error": "In our tests on 21 metals, its reflectance near 633 nm missed the measured one by 4 percentage points in the median, but by 19 to 28 in copper, TiN and AuAl₂, and in an earlier test by 38 in VN."}, "notes": ["The spectrum is that of independent particles, without local fields or spin–orbit coupling. The free electrons' damping isn't calculated, but taken as 0.1 eV. The transitions between bands are smeared by 0.1 eV, and their lifetimes, which would smooth peaks and dips, are left out.", "A reflectance is a flat surface's at normal incidence, and the colour is that of its mirror reflection in daylight. They and ε are means over polarisations. The film is free-standing and has that mean ε, and the sunlight is AM1.5G. The sphere is far smaller than the wavelength, and a value for a range is a mean over photon energy.", "The lowest plasmon is taken as the first energy at which ε₁ rises through zero with an ε₂ under 2, or under 5 if that zero is sharp. The strongest peak of energy loss can lie far higher. Over 8 eV ε₁ often grazes zero, so the plasmon can be many eV wide, and another zero could have counted. Its energy hasn't been tested against measurement."], "structure": {"cell": {"a": 6.863, "c": 3.824}, "sites": [["Sc", "3j", 0.0018, 0.4101, 0], ["Rh", "1a", 0, 0, 0], ["Pd", "1d", "1/3", "2/3", 0.5], ["Ga", "3k", 0.0126, 0.7572, 0.5], ["Ge", "1f", "2/3", "1/3", 0.5]], "relaxed_in": "r²SCAN", "starting_structure": "a calculated one from the Open Quantum Materials Database"}, "values": {"unscreened_plasma_energy_of_free_electrons_eV": 3.33, "least_unscreened_plasma_energy_over_polarisations_eV": 2.61, "polarisation_of_plasmon_and_onset": "along c", "lowest_plasmon_eV": 14.86, "interband_onset_eV": null, "reflectance_percent": {"450 nm": 49, "550 nm": 49, "633 nm": 54, "650 nm": 54}, "permittivity_at_633_nm": {"ε1": 2.3, "ε2": 23}, "interband_ε2": {"0.5 eV": 29, "0.75 eV": 32, "1 eV": 31, "1.25 eV": 21, "1.5 eV": 29, "2 eV": 23, "3 eV": 16, "5 eV": 8.1}, "colour_CIELAB": {"L*": 77, "a*": 2, "b*": 3, "C*": 3}, "sunlight_absorbed_by_an_opaque_piece_percent": 46, "daylight_through_a_10_nm_film_percent": 24, "width_of_hyperbolic_range_eV": 0.0, "absorption_of_a_small_sphere_in_water_um2_per_um3": {"400 to 700 nm": 13, "700 to 1350 nm": 4.6}, "mean_interband_ε2_from_800_to_2500_nm": 28}, "ground_state": {"method": "r²SCAN", "program": "dft", "energy_above_hull_meV_per_atom": 14, "magnetic_order": "none"}, "notes_on_the_results": {"notes": ["The free electrons' plasma energy is 3.33 eV (2.6 across c and 4.4 along c). The plasmon is given for light polarised along c, where the crystal conducts best. That polarisation's ε₁ first rises through zero at 0.82 eV, but with an ε₂ of 16 that is too damped to count as a plasmon. The lowest zero that is sharp, or has little loss, is the plasmon at 14.86 eV.", "Up to 8 eV, the mean ε₂ of the transitions between bands has local peaks of 36 at 0.9 eV and 29 at 1.5 eV. For light polarised along c, the ε₂ of the transitions between bands is already over 1 at 0.3 eV, the lowest energy that is looked at, so no onset is given. A clear window, in which it stays under 1 just above the plasmon, is looked for only where the plasmon lies under 5 eV.", "At 633 nm, depending on the polarisation, it reflects 57% across c and 48% along c, a contrast of 9 points.", "The absorption of a small sphere of it in water has no strong, clear peak between 0.5 and 5 eV, but rises to 66 μm² per μm³ by 5 eV. The sphere's plasmon needs ε₁ near −3.5 and a small ε₂.", "From 2.55 eV to 3.48 eV, ε₁ is negative for one polarisation and positive for another, and that is the widest of several such stretches. But to count as hyperbolic it has to be larger in size than ε₂ in both, and no such range is 0.05 eV wide. Within that stretch it comes nearest at 3.26 eV, where ε is 2.2 + 13i across c and −2.1 + 13i along c."]}, "run_times": {"this_property": ["r²SCAN single point with independent-particle optics (9 atoms, 539 k-points, 134 bands, k·p interpolation between the k-points): 1.8 min on 4 vCPUs (AMD EPYC)."]}}